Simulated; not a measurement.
{"property": "segregation of a dopant, solute or vacancy to a planar fault", "host": "Ag", "host_structure": "fcc", "fault": "coherent twin boundary on (1 1 1)", "guest": "W on a site of Ag", "series": ["Guests on sites of Ag at the coherent twin boundary on (1 1 1) in fcc Ag"], "definition": "A segregation energy is that of the cell with the guest at a site, less that with it at the reference, 7.1 Å from the fault's middle. A negative one means that the fault binds the guest.", "method": "r²SCAN, with plane waves and PAW, in a fixed periodic cell of 168 sites, in which the faults lie 17 Å apart and the guest 10.1 Å from its images. The learned potential PET-MAD, which knows no charge, relaxed 12 starts, with the guest or its neighbours pushed off each site. r²SCAN relaxed every atom, from each ideal site, keeping each start's symmetry. The plane waves faded out smoothly about a cutoff of 420 eV, with Gaussian smearing of 0.2 eV, and energies are taken to zero width. It was relaxed on 4×4×1 k-points, and its energy is on 6×6×2. The DFT code's search for lower electronic states ran on each final structure, on the coarser mesh, and included magnetic ones. PBEsol and RPBE repeated the main sites as single points on r²SCAN's structures, at 330 and 330 eV. The structures were scaled by 0.988 for PBEsol and 1.026 for RPBE, which brings the pure host to that functional's own volume. There is no spin–orbit coupling, and no vibration or temperature. Neighbours are listed out to 3.54 Å, or to 1.22 times the nearest one's distance if that is more.", "known_errors": "No segregation energy has been checked directly. The changes that they imply in an intrinsic fault's energy missed their check against four measured alloys of Cu and Ag, with 5 to 10% of solute: all fell, as measured, but the median error was 75% (8 mJ/m²), and the three of Cu fell too far. Wider or longer cells, or denser k-meshes, moved the energies of ten substitutional solutes in nonmagnetic elemental metals by 0.005 eV (5%) on average, and at most by 0.02. Larger cells weren't tried in compounds. A search with three times the starts and no symmetry changed one of 13 cases drawn at random, none of them an interstitial, by over 0.01 eV. That was Ni in TiN, by 0.06, which can leave its site in several directions. A metal's expansion is an estimate, corrected by the finer mesh's stress and a guessed stiffness, and can differ by 0.05 Å from its relaxed structure's.", "doubts": ["Some of these results are doubtful; see the notes after them."], "segregation_energy_on_the_site_nearest_the_fault's_middle_eV": {"r2SCAN": 0.033, "PBEsol": 0.093, "RPBE": 0.031}, "agreement": "The methods agree on the sign. They span 0.062, or 118% of their mean size.", "lowest_site_near_the_fault": {"height_ang": -2.37, "segregation_energy_eV": {"r2SCAN": 0.012, "PBEsol": 0.028, "RPBE": 0.011}}, "sites": [{"height_ang": 0.0, "segregation_energy_eV": {"r2SCAN": 0.033, "PBEsol": 0.093, "RPBE": 0.031}, "r2SCAN": {"without_the_guest": {"stacking": "hexagonal", "neighbours_ang": "12 Ag at 2.905", "bader_charge_e": 0.0}, "neighbours_ang": "6 Ag at 2.890, 6 Ag at 2.896", "move_off_the_site_ang": 0.0, "bader_charge_e": 0.59, "moment_muB": 2.22, "segregation_on_the_coarser_mesh_eV": 0.02}}, {"height_ang": -2.37, "segregation_energy_eV": {"r2SCAN": 0.012, "PBEsol": 0.028, "RPBE": 0.011}, "r2SCAN": {"without_the_guest": {"stacking": "cubic", "neighbours_ang": "12 Ag at 2.904", "bader_charge_e": 0.0}, "neighbours_ang": "12 Ag at 2.890", "move_off_the_site_ang": 0.0, "bader_charge_e": 0.59, "moment_muB": 2.13, "segregation_on_the_coarser_mesh_eV": 0.011}}, {"height_ang": -4.75, "segregation_energy_eV": {"r2SCAN": 0.0}, "r2SCAN": {"without_the_guest": {"stacking": "cubic", "neighbours_ang": "12 Ag at 2.903", "bader_charge_e": 0.0}, "neighbours_ang": "12 Ag at 2.889", "move_off_the_site_ang": 0.0, "bader_charge_e": 0.59, "moment_muB": 2.11, "segregation_on_the_coarser_mesh_eV": 0.003}}, {"height_ang": -7.12, "role": "the reference", "stands_at_eV": 0.0, "r2SCAN": {"without_the_guest": {"stacking": "cubic", "neighbours_ang": "12 Ag at 2.903", "bader_charge_e": 0.0}, "neighbours_ang": "12 Ag at 2.889", "move_off_the_site_ang": 0.0, "bader_charge_e": 0.6, "moment_muB": 2.1}}], "change_in_the_fault's_energy_for_each_percent_of_those_sites_mJ_per_m2": {"about": "It's an estimate for dilute guests spread at random, with no segregation. One part sums the energies on the 3 atomic planes of Ag nearest the fault, and is uncertain by about 0.3, from the reference alone. The other is from the clean fault's energies in the DFT code under biaxial strains of ±2%, as each per cent changes the lattice by −0.013%, taken as alike along all axes.", "r2SCAN": 1.2, "its_parts": {"from_the_sites": 1.2, "from_the_lattice": 0.0}}, "relaxation_volume_at_the_reference_from_the_cell's_pressure_r2SCAN_ang3": -0.7, "clean_fault_r2SCAN": {"energy_mJ_per_m2": 9.2, "expansion_along_the_normal_ang": 0.01, "volume_for_each_site_ang3": 17.31}, "perfect_crystal_r2SCAN": {"space_group": "Fm-3m (225)", "unstrained_cell_to_which_the_indices_refer": {"a_ang": 4.105, "b_ang": 4.105, "c_ang": 4.105, "alpha": 90.0, "beta": 90.0, "gamma": 90.0}, "bulk_modulus_at_fixed_shape_and_sites_GPa": 103}, "structures_r2SCAN": {"about": "The atoms are those nearest the guest, in Å from it, with z along the fault's normal.", "cell_ang": [[8.708, -5.028, 0.0], [0.0, 10.055, 0.0], [0.0, 0.0, 33.204]], "at_a_height_of_0.0_ang": ["W 0.000 0.000 0.000", "Ag 1.448 2.501 0.000", "Ag 2.890 0.003 0.000", "Ag -1.442 -2.505 0.000", "Ag 1.442 -2.505 0.000", "Ag -2.890 0.003 0.000", "Ag -1.448 2.501 0.000", "Ag 1.445 0.834 -2.367", "Ag 1.445 0.834 2.367", "Ag 0.000 -1.668 -2.367", "Ag 0.000 -1.668 2.367", "Ag -1.445 0.834 -2.367", "Ag -1.445 0.834 2.367", "Ag -2.906 -1.678 -2.376", "Ag -2.906 -1.678 2.376", "Ag 2.906 -1.678 -2.376", "Ag 2.906 -1.678 2.376", "Ag 0.000 3.355 -2.376", "Ag 0.000 3.355 2.376", "Ag -4.348 -2.510 0.000", "Ag 0.000 5.020 0.000", "Ag 4.348 -2.510 0.000", "Ag 1.451 -4.192 -2.374", "Ag 1.451 -4.192 2.374", "Ag -2.905 3.353 -2.374", "Ag -2.905 3.353 2.374", "Ag -1.452 -0.838 -4.745", "Ag -1.452 -0.838 4.745", "Ag 1.452 -0.838 -4.745", "Ag 1.452 -0.838 4.745"], "at_the_reference": ["W 0.000 0.000 0.000", "Ag 1.445 0.834 -2.358", "Ag 1.444 2.502 0.000", "Ag 2.889 0.000 0.000", "Ag -1.445 -0.834 2.358", "Ag -1.444 -2.502 0.000", "Ag 1.445 -0.834 2.358", "Ag 0.000 -1.669 -2.358", "Ag 1.444 -2.502 0.000", "Ag -2.889 0.000 0.000", "Ag 0.000 1.669 2.358", "Ag -1.445 0.834 -2.358", "Ag -1.444 2.502 0.000", "Ag 2.910 1.680 2.375", "Ag -2.910 -1.680 -2.375", "Ag 0.000 -3.360 2.375", "Ag 2.910 -1.680 -2.375", "Ag -2.910 1.680 2.375", "Ag 0.000 3.360 -2.375", "Ag 1.451 0.838 4.738", "Ag -1.451 -0.838 -4.738", "Ag 0.000 -1.676 4.738", "Ag 1.451 -0.838 -4.738", "Ag -1.451 0.838 4.738", "Ag 0.000 1.676 -4.738", "Ag 2.902 -3.353 2.369", "Ag 1.453 -4.190 -2.368", "Ag -1.453 4.190 2.369", "Ag -2.902 3.353 -2.368", "Ag -4.354 -2.514 0.000"]}, "notes_on_the_results": {"doubts": ["In PBEsol the largest moments at the main sites are 0, 0 and 0 μB, unlike r²SCAN's, so its energies are of another magnetic state."]}, "run_times": ["r²SCAN relaxation of the perfect crystal, in the DFT code (1 atoms): 11 s on 8 vCPUs (AMD EPYC).", "r²SCAN relaxation of a fault, with single points of it and of the perfect crystal, in the DFT code (14 atoms): 282 s on 16 vCPUs (AMD EPYC).", "a search of a guest's sites and forms on the learned potential PET-MAD (168 atoms): 44 s on 16 vCPUs (Intel Xeon).", "r²SCAN runs of the wide cell without a guest, in the DFT code, 2 runs (168 atoms): 93 to 309 s each on 16 vCPUs (AMD EPYC, Intel Xeon 6975P-C).", "r²SCAN relaxation and single point of a guest at one site, in the DFT code, 4 runs (168 atoms): 4,609 to 6,389 s each on 16 vCPUs (AMD EPYC, Intel Xeon 6975P-C).", "PBEsol search for the perfect crystal's volume, in the DFT code (1 atoms): 5 s on 8 vCPUs (AMD EPYC).", "PBEsol single points on r²SCAN's structures, in the DFT code, 2 runs (168 atoms): 32 to 43 s each on one H100.", "PBEsol single points on r²SCAN's structures, in the DFT code (168 atoms): 1,063 s on 16 vCPUs (AMD EPYC).", "RPBE search for the perfect crystal's volume, in the DFT code (1 atoms): 6 s on 8 vCPUs (AMD EPYC).", "RPBE single points on r²SCAN's structures, in the DFT code, 3 runs (168 atoms): 971 to 1,997 s each on 16 vCPUs (Intel Xeon)."]}